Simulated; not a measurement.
{"formula": "C12H10Br2N2Zn", "space_group": "P-1", "property": "relaxed structure and formation energy", "method": {"name": "r²SCAN+rVV10", "program": "dft", "known_error": "On molecular and organic crystals with hydrogen in our tests, none with a Hubbard U, it put 14 formation energies 0.1 eV per atom below their measured enthalpies, and made volumes 5% too small, on average. Its competing phases and elements may have used any of our builds. Put on one zero, their energies agreed within 0.13 meV per atom in nine of ten, but about one magnetic run in fifty ended in another state."}, "notes": ["The hull is built from a list of measured and predicted phases of these elements, in the same method. Most of those were relaxed by a learned potential and then loosely by DFT, which in a few left the potential's cell as it was.", "The formation energy leaves out zero-point energy, which matters with so much hydrogen.", "The cohesive energy is relative to free atoms, and not to free molecules.", "An organic compound can lie far above the hull and still keep, since its bonds change only over high barriers.", "The groups are judged by their atoms' distances, and leave out bonds to metals.", "A label such as N1 counts that element's sites, in the structure's order.", "The formation energy is relative to N₂ molecules, H₂ molecules, hcp Zn, graphite and solid Br₂.", "Our list of phases has no other structure of this formula, so none was compared.", "In a crystal of molecules, the gap in r²SCAN+rVV10 was typically 35 to 45% narrower than by G₀W₀ in our tests."], "structure": {"cell": {"a": 7.673, "b": 8.737, "c": 10.043, "alpha": 103.2, "beta": 100.6, "gamma": 98.32}, "sites": [["N", "2i", 0.1803, 0.0805, 0.2991], ["N", "2i", 0.251, 0.9469, 0.051], ["H", "2i", 0.1121, 0.5177, 0.39], ["H", "2i", 0.1194, 0.3553, 0.5693], ["H", "2i", 0.1588, 0.0747, 0.4993], ["H", "2i", 0.1506, 0.3894, 0.1524], ["H", "2i", 0.2275, 0.1613, -0.0044], ["H", "2i", 0.2608, 0.0446, 0.8093], ["H", "2i", 0.3434, 0.6707, 1.0158], ["H", "2i", 0.3444, 0.8892, 0.603], ["H", "2i", 0.428, 0.5162, 0.8061], ["H", "2i", 0.4267, 0.6261, 0.5987], ["Zn", "2i", 0.215, 0.8531, 0.2172], ["C", "2i", 0.129, 0.3942, 0.3648], ["C", "2i", 0.1322, 0.3055, 0.4632], ["C", "2i", 0.1559, 0.1478, 0.4253], ["C", "2i", 0.152, 0.3239, 0.2321], ["C", "2i", 0.1808, 0.1675, 0.2037], ["C", "2i", 0.2215, 0.0911, 0.0718], ["C", "2i", 0.2959, 0.8668, 0.9273], ["C", "2i", 0.2958, 0.9289, 0.8103], ["C", "2i", 0.3433, 0.7179, 0.9248], ["C", "2i", 0.3417, 0.8409, 0.693], ["C", "2i", 0.3905, 0.6314, 0.8072], ["C", "2i", 0.3889, 0.6924, 0.6908], ["Br", "2i", 0.0671, 0.3222, 0.8324], ["Br", "2i", 0.4502, 0.7574, 0.3342]], "relaxed_in": "r²SCAN+rVV10", "before_relaxation": {"source": "a measured one from the Crystallography Open Database", "space_group": "P-1", "cell": {"a": 7.862, "b": 8.837, "c": 10.074, "alpha": 102.6, "beta": 100.82, "gamma": 97}, "sites": [["N", "2i", 0.1841, 0.079, 0.2972], ["N", "2i", 0.25, 0.944, 0.05], ["H", "2i", 0.1116, 0.4941, 0.378], ["H", "2i", 0.1136, 0.3479, 0.5466], ["H", "2i", 0.1539, 0.0863, 0.4891], ["H", "2i", 0.1566, 0.3746, 0.1586], ["H", "2i", 0.2373, 0.1428, 0.0005], ["H", "2i", 0.2727, 0.0294, 0.812], ["H", "2i", 0.3283, 0.6703, 0.9989], ["H", "2i", 0.3487, 0.8819, 0.6166], ["H", "2i", 0.406, 0.526, 0.8021], ["H", "2i", 0.4173, 0.6337, 0.612], ["Zn", "2i", 0.2149, 0.8506, 0.218], ["C", "2i", 0.1304, 0.3882, 0.3577], ["C", "2i", 0.1306, 0.302, 0.4566], ["C", "2i", 0.1562, 0.1466, 0.4219], ["C", "2i", 0.1579, 0.3178, 0.2286], ["C", "2i", 0.1872, 0.1651, 0.2025], ["C", "2i", 0.2278, 0.0871, 0.0702], ["C", "2i", 0.2937, 0.8639, 0.9251], ["C", "2i", 0.2996, 0.9272, 0.8108], ["C", "2i", 0.3329, 0.7142, 0.9213], ["C", "2i", 0.3452, 0.8393, 0.695], ["C", "2i", 0.379, 0.6283, 0.8043], ["C", "2i", 0.3853, 0.6919, 0.6918], ["Br", "2i", 0.0596, 0.3133, 0.8277], ["Br", "2i", 0.4504, 0.7559, 0.331]]}}, "values": {"formation_energy_eV_per_atom": -0.113, "energy_above_hull_meV_per_atom": 202, "cohesive_energy_eV_per_atom": 4.93, "band_gap_eV": 2.18, "gap_is_direct": false, "least_direct_gap_eV": 2.31, "density_g_per_cm3": 2.14, "volume_Å3_per_atom": 11.7, "magnetic_order": "none", "covalent_groups_of_non_metals_per_formula_unit": {"C12H10N2": 1}, "dimensions_of_bonding": 0, "is_polar": false, "nearest_neighbours_Å": {"H–C": 1.08, "N–C": 1.29, "N–Zn": 2.04, "Zn–Br": 2.33}, "neighbours": {"N1 and N2": "2 C at 1.29 to 1.41 Å (119 to 123° apart) and 1 Zn at 2.04 to 2.06 Å", "H1, H2, H3, H4, H5, H6, H7, H8, H9 and H10": "1 C at 1.08 to 1.09 Å", "Zn": "2 N at 2.04 and 2.06 Å (82° apart) and 2 Br at 2.33 and 2.36 Å [ZnN₂Br₂, with angles of 82 to 120°]", "C1, C2, C4, C8, C9, C10, C11 and C12": "1 H at 1.08 to 1.09 Å and 2 C at 1.39 to 1.40 Å (C–C–C 118 to 121°)", "C3 and C6": "1 H at 1.08 to 1.09 Å, 1 N at 1.29 to 1.33 Å and 1 C at 1.39 to 1.45 Å (N–C–C 119 to 122°)", "C5 and C7": "1 N at 1.35 to 1.41 Å and 2 C at 1.39 to 1.45 Å", "Br1 and Br2": "1 Zn at 2.33 to 2.36 Å"}, "lowest_mixture_of_other_formulas": [{"formula": "Zn(NH3)2Br2", "space_group": "Pnma", "share_of_atoms": 0.407, "formation_energy_eV_per_atom": -0.655, "structure_is_by_analogy": true}, {"formula": "C", "share_of_atoms": 0.407}, {"formula": "CH4", "space_group": "I-43m", "share_of_atoms": 0.185, "formation_energy_eV_per_atom": -0.258, "structure_is_from": "the Materials Project"}], "energy_above_that_mixture_meV_per_atom": 202}, "measured": ["Measured at 160 K: a = 7.862 Å, b = 8.837 Å, c = 10.074 Å, α = 102.60°, β = 100.82° and γ = 97.00° (Dalton transactions, 2014; COD 7028553). The relaxed volume is 4.4% smaller. In the measured cell, the relaxed fractional coordinates put every atom but H within 0.09 Å of its measured place, and every H within 0.22 Å. A measured place of H is often rough, above all where it was found with X-rays, which hardly see H and put it too near the atom that it is bonded to."], "notes_on_the_results": {"notes": ["DFT reaches this structure both by itself and after a learned potential has taken the relaxation's first steps. No distortion of lower symmetry was looked for, except any that an order of spins or orbitals brings, so the crystal may be unstable against one.", "The strongest bonds, judged by their lengths, form separate ZnC₁₂N₂H₁₀Br₂ groups, and the shortest contact between those is H–H at 2.28 Å. Between atoms other than H it is C–C at 3.24 Å.", "No moments survive from a start with parallel spins.", "The band gap is indirect, from the zone-boundary point k = (0.5, 0.5, −0.5) to Γ. The least direct gap lies at a point near k = (0.47, 0.2, −0.27). Here k is in the reciprocal axes of the conventional cell."]}, "run_times": {"relaxation_and_ground_state": ["The learned potential PET-MAD, first guess at the structure, which DFT may not use (54 atoms): 51 s on 4 vCPUs (AMD EPYC).", "r²SCAN+rVV10 single point, 2 runs (54 atoms, 18 k-points, spin-polarised): 16 to 23 s each on 16 vCPUs.", "r²SCAN+rVV10 relaxation, 5 runs (54 atoms): from 16 s (18 k-points, 2 steps) to 51 s (18 k-points, 15 steps) on 16 vCPUs (Intel Xeon), summing to 3.0 min.", "r²SCAN+rVV10 single point with band energies, 3 runs (54 atoms, 18 k-points): from 17 s (bands at 59 k-points) to 61 s (bands at 77 k-points) on 16 vCPUs, summing to 1.8 min.", "Together these used 91 vCPU-minutes."]}}